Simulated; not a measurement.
{"formula": "Re2Sb4O13", "space_group": "P-1", "property": "Mössbauer parameters", "of": {"nucleus": "121Sb"}, "method": {"name": "r²SCAN+rVV10", "program": "dft", "known_error": "In our tests its isomer shifts missed 16 measured ones by 0.5 mm/s on average, and its quadrupole couplings missed 83 measured ones of various elements, three of them Sb's, by 10% in the median."}, "notes": ["The parameters are for atoms at rest. Velocities are for the γ ray of 37.13 keV. The coupling is eQVzz, for the ground level's tabulated quadrupole moment Q of −543 mb (Stone, IAEA, INDC(NDS)-0833, 2021). A site's number counts its element's sites in the structure's order.", "The isomer shift is against InSb, from the density at the nucleus by a straight line that is fitted to the measured shifts of 16 sites. In our tests that line put InSb itself at +0.47 mm/s, and not at zero. How well it ranks similar crystals hasn't been tested.", "Spin–orbit coupling is left out, which can move the gradients at and beside Re and Sb. In our tests it moved some heavy elements' by next to nothing, and Bi's in Bi₂Se₃ by over half.", "The remaining notes are on the crystal's structure and ground state.", "The gap in r²SCAN+rVV10 is typically 20 to 30% too narrow, by our tests."], "values": {"sites": {"Sb1": {"isomer_shift_mm_per_s": -4.97, "quadrupole_coupling_mm_per_s": 17.11, "Vzz_1e21_V_per_m2": -39.0, "asymmetry": 0.57, "Vzz_axis": "at 51° to its shortest bond (to O)"}, "Sb2": {"isomer_shift_mm_per_s": -5.38, "quadrupole_coupling_mm_per_s": 17.4, "Vzz_1e21_V_per_m2": -39.7, "asymmetry": 0.65, "Vzz_axis": "at 35° to its shortest bond (to O)"}, "Sb3": {"isomer_shift_mm_per_s": -6.07, "quadrupole_coupling_mm_per_s": 16.82, "Vzz_1e21_V_per_m2": -38.4, "asymmetry": 0.51, "Vzz_axis": "at 40° to its shortest bond (to O)"}, "Sb4": {"isomer_shift_mm_per_s": -4.26, "quadrupole_coupling_mm_per_s": 15.87, "Vzz_1e21_V_per_m2": -36.2, "asymmetry": 0.51, "Vzz_axis": "at 50° to its shortest bond (to O)"}}, "mean_isomer_shift_mm_per_s": -5.17}, "structure": {"cell": {"a": 7.693, "b": 9.247, "c": 9.848, "alpha": 73.16, "beta": 69.16, "gamma": 66.43}, "sites": [["Re", "2i", 0.1587, 0.1706, 0.1332], ["Re", "2i", 0.3166, 0.0415, 0.7242], ["Sb", "2i", 0.2066, 0.7703, 0.4583], ["Sb", "2i", 0.2123, 0.3915, 0.3946], ["Sb", "2i", 0.3026, 0.6559, 0.0683], ["Sb", "2i", 0.3223, 0.4618, 0.766], ["O", "2i", 0.0507, 0.6825, 0.9131], ["O", "2i", 0.0748, 0.596, 0.5039], ["O", "2i", 0.1528, 0.2009, 0.3016], ["O", "2i", 0.1422, 0.1217, 0.8747], ["O", "2i", 0.1571, 0.5163, 0.2089], ["O", "2i", 0.1504, 0.9804, 0.1679], ["O", "2i", 0.204, 0.0704, 0.5904], ["O", "2i", 0.3489, 0.6446, 0.6077], ["O", "2i", 0.3738, 0.1883, 0.0047], ["O", "2i", 0.3813, 0.6418, 0.2984], ["O", "2i", 0.4214, 0.5061, 0.9097], ["O", "2i", 0.4295, 0.8395, 0.7756], ["O", "2i", 0.4882, 0.1418, 0.652]], "relaxed_in": "r²SCAN+rVV10", "starting_structure": "a measured one from the Crystallography Open Database"}, "ground_state": {"method": "r²SCAN+rVV10", "program": "dft", "energy_above_hull_meV_per_atom": 41, "magnetic_order": "none"}, "notes_on_the_results": {"notes": ["By Löwdin's projections, Sb1's valence shell holds 1.73 s and 1.79 p electrons, of which the p orbital along the axis of Vzz holds 0.81 electrons, and the two across it 0.49 each on average; Sb2's valence shell holds 1.75 s and 1.79 p electrons, of which the p orbital along the axis of Vzz holds 0.79 electrons, and the two across it 0.50 each on average; Sb3's valence shell holds 1.76 s and 1.74 p electrons, of which the p orbital along the axis of Vzz holds 0.76 electrons, and the two across it 0.49 each on average. These counts move charge from anions to cations, so they compare only between sites with like neighbours, and to about 0.03 electron. In our tests such counts followed large changes of a gradient, but not always those of about 10%. In a few test crystals an s electron was worth about −19 mm/s of shift, and a p electron +1."]}, "run_times": {"this_property": ["r²SCAN+rVV10 single point with electric field gradients (38 atoms, 80 k-points): 51 s on 16 vCPUs (AMD EPYC).", "r²SCAN+rVV10 single point (38 atoms, 80 k-points): 56 s on 16 vCPUs (AMD EPYC).", "Together these used 29 vCPU-minutes."]}}